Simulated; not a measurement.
{"formula": "Y2Ni2Pt5Zn", "space_group": "P4/mbm", "property": "relaxed structure and formation energy", "method": {"name": "r²SCAN", "program": "our DFT code", "known_error": "On magnetic metals in our tests, it missed measured formation enthalpies by 0.08 eV per atom and volumes by 2% on average. Its competing phases and elements may have used any of our builds. Put on one zero, their energies agreed within 0.13 meV per atom in nine of ten, but about one magnetic run in fifty ended in another state."}, "notes": ["A learned potential took the relaxation's first steps, and DFT finished it. No distortion of lower symmetry was looked for, except any that an order of spins or orbitals brings, so the crystal may be unstable against one.", "The values with spin–orbit coupling rest on a further run, with no atom moved and the spins started along c. All the others leave it out. In our tests on six compounds, our DFT code and VASP differed by 0.01 eV per atom on average in the coupling's effect on the formation energy.", "The hull is built from a list of measured and predicted phases of these elements, in the same method. Most of those were relaxed by a learned potential and then loosely by DFT, which in a few left the potential's cell as it was.", "In our tests the cohesive energies of 22 transition metals missed by 0.4 eV per atom on average, and a compound carries its elements' errors in proportion.", "The states at the Fermi level are averaged over about 0.1 eV.", "A label such as Pt1 counts that element's sites, in the structure's order.", "The formation energy is relative to hcp Y (ferromagnetic in r²SCAN, unlike the real metal; the moments lower that metal by about 40 meV per Y atom), ferromagnetic fcc Ni, fcc Pt and hcp Zn.", "Our list of phases has no other structure of this formula, so none was compared."], "caution": "Some of these results are doubtful; see the notes after them.", "values": {"formation_energy_eV_per_atom": -0.831, "energy_above_hull_meV_per_atom": 37, "cohesive_energy_eV_per_atom": 5.57, "band_gap_eV": 0.0, "states_at_fermi_level_per_eV_per_atom": 0.56, "unenhanced_sommerfeld_coefficient_mJ_per_K2_per_mol_of_atoms": 1.31, "density_g_per_cm3": 13.63, "volume_Å3_per_atom": 16.28, "magnetic_order": "ferromagnetic", "kind_of_order_is_decided_in_this_method": true, "net_moment_μB_per_formula_unit": 0.65, "formation_energy_with_spin_orbit_eV_per_atom": -0.81, "band_gap_with_spin_orbit_eV": 0.0, "states_at_fermi_level_with_spin_orbit_per_eV_per_atom": 0.58, "dimensions_of_bonding": 3, "is_polar": false, "nearest_neighbours_Å": {"Ni–Pt": 2.52, "Y–Ni": 2.61, "Pt–Zn": 2.77}, "neighbours": {"Y": "3 Ni (1 at 2.61 and 2 at 2.77 Å), 10 Pt (2 at 2.99, 4 at 3.06 and 4 at 3.15 Å) and 2 Zn at 3.37 Å", "Ni": "6 Pt (2 at 2.52 and 4 at 2.56 Å) and 3 Y (1 at 2.61 and 2 at 2.77 Å)", "Pt1": "4 Ni at 2.52 Å, 4 Pt at 2.77 Å and 4 Y at 2.99 Å", "Pt2": "2 Ni at 2.56 Å, 4 Pt (1 at 2.77, 2 at 2.79 and 1 at 2.94 Å), 2 Zn at 2.77 Å and 4 Y (2 at 3.06 and 2 at 3.15 Å)", "Zn": "8 Pt at 2.77 Å and 4 Y at 3.37 Å"}, "shortest_distances_of_other_pairs_Å": {"Ni–Ni": 3.19, "Ni–Zn": 3.62, "Y–Y": 3.9, "Zn–Zn": 3.9}, "lowest_mixture_of_other_formulas": [{"formula": "Y6Pt13Zn4", "space_group": "Im-3m", "share_of_atoms": 0.511, "formation_energy_eV_per_atom": -1.118, "structure_is_by_analogy": true}, {"formula": "YPt3", "space_group": "Pm-3m", "share_of_atoms": 0.267, "formation_energy_eV_per_atom": -1.057, "structure_is_from": "the Materials Project"}, {"formula": "Ni", "share_of_atoms": 0.2}, {"formula": "PtZn", "space_group": "P4/mmm", "share_of_atoms": 0.022, "formation_energy_eV_per_atom": -0.632, "structure_is_from": "the Materials Project"}], "energy_above_that_mixture_meV_per_atom": 37}, "structure": {"cell": {"a": 9.136, "c": 3.901}, "sites": [["Y", "4g", 0.1751, 0.6751, 0], ["Ni", "4g", 0.3767, 0.8767, 0], ["Pt", "2c", 0, 0.5, 0.5], ["Pt", "8j", 0.0679, 0.2047, 0.5], ["Zn", "2a", 0, 0, 0]], "relaxed_in": "r²SCAN", "before_relaxation": {"source": "a calculated one from the Alexandria database", "space_group": "P4/mbm", "cell": {"a": 9.224, "c": 3.936}, "sites": [["Y", "4g", 0.1751, 0.6751, 0], ["Ni", "4g", 0.3771, 0.8771, 0], ["Pt", "2c", 0, 0.5, 0.5], ["Pt", "8j", 0.0677, 0.2048, 0.5], ["Zn", "2a", 0, 0, 0]]}}, "notes_on_the_results": {"notes": ["DFT often gives a metal weak moments that the real one lacks, so this one's may not be real."]}, "run_times": {"relaxation_and_ground_state": ["The learned potential PET-OMat, first guess at the structure, which DFT may not use (20 atoms): 10 s on 4 vCPUs (AMD EPYC).", "Our DFT code, r²SCAN single point, 2 runs (20 atoms): 33 s (108 k-points, light settings) and 52 s (32 k-points, spin-polarised) on 4 vCPUs (Intel Xeon).", "Our DFT code, r²SCAN single point, 8 runs: from 9 s (20 atoms, 108 k-points, spin-polarised, light settings) to 1.9 min (40 atoms, 54 k-points, spin-polarised, light settings) on 16 vCPUs, summing to 8.2 min.", "Our DFT code, r²SCAN relaxation, 3 runs (20 atoms, 4 steps): from 15 s (108 k-points, spin-polarised) to 67 s (256 k-points, spin-polarised) on 16 vCPUs, summing to 1.8 min.", "Our DFT code, r²SCAN single point with band energies (20 atoms, 256 k-points, bands at 96 k-points, spin-polarised): 2.7 min on 16 vCPUs (Intel Xeon).", "Our DFT code, r²SCAN single point with density of states (20 atoms, 64 k-points, 512-point k-mesh for the density of states, spin-polarised): 18 s on 16 vCPUs (AMD EPYC).", "Our DFT code, r²SCAN+SOC single point with density of states (20 atoms, 64 k-points, 512-point k-mesh for the density of states): 3.1 min on 16 vCPUs (Intel Xeon).", "Together these used 4.4 vCPU-hours."]}}